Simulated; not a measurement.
{"formula": "Ag2NiRhF8", "space_group": "P2/m", "property": "magnetic ground state among collinear orders", "method": {"name": "r²SCAN", "program": "dft", "known_error": "On oxides and halides that come out as metals without a U in our tests, it told rightly whether a magnet has a net moment or is an antiferromagnet in 25 of 44, and gave moments to 32 of 38 that have no magnetic order. Its competing phases and elements may have used any of our builds. Put on one zero, their energies agreed within 0.13 meV per atom in nine of ten, but about one magnetic run in fifty ended in another state."}, "notes": ["The moments are spins alone, and a site's is that within a sphere whose radius is about 0.4 of its atom's shortest bond.", "A label such as F1 counts that element's sites, in the structure's order.", "The polarisation is averaged over about 0.1 eV.", "Without a U, r²SCAN can turn an insulating oxide or halide with moments into a metal.", "r²SCAN can give a metal moments that are too large, or that the real one lacks, and can choose the wrong order."], "caution": "Some of these results are doubtful; see the notes after them.", "structure": {"cell": {"a": 5.035, "b": 6.281, "c": 5.238, "beta": 92.74}, "sites": [["Ag", "2i", 0, 0.2392, 0], ["Ni", "1g", 0.5, 0, 0.5], ["Rh", "1h", 0.5, 0.5, 0.5], ["F", "2m", 0.2617, 0, 0.2097], ["F", "2n", 0.25, 0.5, 0.2001], ["F", "4o", 0.306, 0.2557, 0.643]], "relaxed_in": "r²SCAN", "starting_structure": "a calculated one from the Alexandria database"}, "values": {"magnetic_order": "ferromagnetic", "kind_of_order_is_decided_in_this_method": false, "net_moment_μB_per_formula_unit": 1.0, "magnetisation_T": 0.07, "site_moments_μB": {"Ag": -0.2, "Ni": 1.55, "Rh": -0.13, "F1": -0.04, "F2": -0.06}, "spin_polarisation_at_fermi_level_percent": 99, "whole_band_gap_of_the_insulating_spin_eV": 1.98, "list_of_orders": [{"order": "parallel spins", "energy_meV_per_magnetic_atom": 0}, {"order": "spins opposed in all of the Ni–Ni pairs at 5.04 Å and none at 6.28 Å", "energy_meV_per_magnetic_atom": 3.9}, {"order": "spins opposed in all of the Ni–Ni pairs at 5.04 Å and all at 6.28 Å", "energy_meV_per_magnetic_atom": 40}, {"order": "spins opposed in none of the Ni–Ni pairs at 5.04 Å and all at 6.28 Å", "energy_meV_per_magnetic_atom": 41}]}, "ground_state": {"method": "r²SCAN", "program": "dft", "energy_above_hull_meV_per_atom": 34}, "notes_on_the_results": {"notes": ["By their coarse meshes of k-points, the list's energies can be several meV off.", "The magnetic order is undecided, since the lowest states are too close to rank with confidence. One of them has opposed spins and no net moment, and the values are for another.", "This is the lowest state found from 13 collinear starts. The list's distances and energies, per Ni, are from rougher runs with fewer k-points, on the structure relaxed from parallel spins. With the two compared states relaxed and with the full k-points, the best other state lies 2.7 meV per Ni higher. The list leaves out the state without moments, which lies at +1283.", "The ground state's Fermi level lies about 0.2 eV below a gap of about 1.6 eV, with 1 hole between them for every 12 atoms. It is a half-metal, with its gap in the minority spin."]}}